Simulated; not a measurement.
{"formula": "RbLi2VSe4", "space_group": "I-42m", "property": "refractive index and optical absorption", "method": {"name": "r²SCAN+rVV10 by independent particles, moved to HSE06's gap, without excitons, local fields, phonons or spin–orbit coupling", "program": "dft", "known_error": "In our tests on 54 crystals with direct gaps over 1.2 eV, it missed the refractive index measured below the gap by 3% on average, while Abbe numbers were about a quarter too high, and absorption near the edge was often only half the measured."}, "notes": ["The onsets share the error of HSE06's gap. We have no test on such crystals, and in our tests on other compounds of early transition metals HSE06 was usually wider than the measured gap, mostly an edge of absorption, by 0.4 to 1.0 eV.", "Coordinates of k are in the reciprocal axes of the conventional cell.", "The remaining notes are on the crystal's structure and ground state.", "The gap in r²SCAN+rVV10 is typically 20 to 30% too narrow, by our tests."], "caution": "Some of these results are doubtful; see the notes after them.", "values": {"refractive_index_at_long_wavelengths": 2.47, "electronic_permittivity": 6.12, "refractive_index_at_589_nm": 3.18, "refractive_index_at_589_nm_by_polarisation": {"across c": 3.18, "along c": 3.2}, "birefringence_at_long_wavelengths": 0.04, "birefringence_at_589_nm": 0.017, "abbe_number": null, "onset_of_direct_absorption_at_1_per_μm_eV": 1.85, "onset_above_band_gap_eV": 0.01, "onset_of_direct_absorption_at_10_per_μm_eV": 2.16, "direct_absorption_at_589_nm_per_μm": 8.1, "efficiency_of_an_ideal_solar_cell_0.5_μm_thick_by_direct_absorption_percent": 25.6}, "structure": {"cell": {"a": 6.952, "c": 8.695}, "sites": [["Rb", "2a", 0, 0, 0], ["Li", "4d", 0, 0.5, 0.25], ["V", "2b", 0, 0, 0.5], ["Se", "8i", 0.1881, 0.1881, 0.3467]], "relaxed_in": "r²SCAN+rVV10", "starting_structure": "a calculated one from the Alexandria database"}, "ground_state": {"method": "r²SCAN+rVV10", "program": "dft", "energy_above_hull_meV_per_atom": 69, "magnetic_order": "none"}, "notes_on_the_results": {"notes": ["Every transition is moved up by 0.70 eV, which makes the least direct gap 1.84 eV, as in HSE06. That is also its band gap.", "The transition across r²SCAN+rVV10's least direct gap, at the zone-boundary point k = (0, 0, 1), is weak: its Kane energy 2|p|²/m is 0.57 eV, as a mean over polarisations (0.00 across c and 1.7 along c). The first transition at that point whose mean Kane energy is 1 eV or more lies 1.17 eV higher.", "Some polarisation reaches 1 per μm at 1.84 eV, and at 1.92 eV all of them do, a spread of 0.08 eV. By axis, it is first reached at 1.92 eV across c and 1.84 eV along c.", "Up to 9 eV, the mean ε₂, smoothed by 0.1 eV, has 6 peaks, of which the lowest in energy and the most prominent are 6.0 at 2.4 eV, 7.1 at 3.5 eV, 9.7 at 4.5 eV and 4.7 at 6.2 eV.", "Light of 589 nm lies above the direct gap, so the index there is the real part of a complex one, which we haven't tested and which can change fast with the wavelength. The mean index doesn't rise from 656 nm to 486, where it is 3.04 and 2.37, so it has no Abbe number.", "Sunlight (AM1.5G) offers 18.6 mA/cm² above the band gap of 1.84 eV, of which a film 500 nm thick on a mirror, with no reflection at its front, absorbs 18.1. With only the radiative loss of a perfect absorber with that gap, a film's efficiency would be 25.6%.", "Spin–orbit coupling, which is left out, narrows the band gap by 0.06 eV, and may move the onsets by as much."]}, "run_times": {"this_property": ["HSE06 single point with band energies (8 atoms, 75 k-points, bands at 4 k-points): 36 s on 16 vCPUs (Intel Xeon).", "r²SCAN+rVV10 single point with independent-particle optics (8 atoms, 72 k-points, 36-point k-mesh for the optics, 90 bands, k·p interpolation between the k-points): 53 s on 4 vCPUs (Intel Xeon).", "r²SCAN+rVV10 single point with independent-particle optics (8 atoms, 72 k-points, 1 k-point for the optics, 18 empty bands): 29 s on 4 vCPUs (Intel Xeon).", "Together these used 15 vCPU-minutes."]}}